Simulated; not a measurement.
{"fragment": "HI", "formula": "HI", "covered_by": "N(CH3)2*, 5 in the cell, or 4.5 a nm²", "face": "Mo(110)", "about": "Part of a network of reactions for the thermal atomic layer deposition of Mo on itself. The slab was cut from the crystal at rev-vdW-DF2's lattice (a = 3.149 Å), and is 6.7 Å thick, with its lowest 50% of atoms held. In rev-vdW-DF2's tests of this slab with Cl, CO and an adatom, a finer k-mesh than the energies' moved an energy of adsorption by up to 0.03 eV (1.5%), a wider cell (where the site was the same) by 0.02 eV (0.8%), and more held layers by 0.02 eV (0.9%), where the percentages are of those energies' mean size. ", "method": "Plane-wave PAW DFT in our DFT code. rev-vdW-DF2 made the structures and vibrations, from starts that learned potentials proposed, and r²SCAN+rVV10, optB88-vdW and RPBE are single points on those structures. optB88-vdW is close kin to rev-vdW-DF2, so their agreement shows little. RPBE has no dispersion, so it binds large fragments too weakly, to the slab and to each other. A star marks what is adsorbed. Energies are electronic, with no zero-point energy unless they say so. PET-MAD ran with D3 dispersion. The slab is Mo64, with its lowest 32 atoms held, in a cell of 1.12 nm² by 27.5 Å, with a dipole correction. Its k-mesh is 2×2 shifted for structures and 3×3 for energies, which are extrapolated from a Gaussian smearing of 0.2 eV. Each energy had a search for lower electronic states. rev-vdW-DF2's also tested for a magnet, and the other methods have spin only where it found one. In a bond or a structure the slab's atoms are marked (s) and the layer's (l), and z is from the slab's highest atom under the layer alone. Atoms count as bonded within 1.22 times the sum of their covalent radii plus 0.1 Å, and hollows of different stacking aren't told apart. Wavenumbers are with the slab held still, so by the reduced mass the stretch of a bond to one of its atoms is too low, by up to about half where that atom is much the lighter. The layer is held still too, so the stretch of a heavy atom's bond to one of its light atoms can be several times too low. The layer's copies are spectators, and whatever the equation names is added to them. Every structure has that same count, which stay whole on the slab but are arranged anew, and its energy is taken against the layer alone, as its own search arranged it, which needn't be the lowest way. What is added can squeeze the spectators into the rest of a small cell, which can cost more than on a wide face at this coverage. Only a metal atom that is added, bare or in a complex, may bond to spectators, and not if one of its ligands is their like. Any other bond to one counts as another species, and so as another step. Whether such a layer would form, or last at a process's temperature, isn't tested here.", "the_layer_alone_in_rev-vdW-DF2": {"copies_by_their_bonds": {"N to 2 Mo": 3, "H to 1 Mo; N to 2 Mo": 2}}, "known_errors": ["Against 9 binding energies of H, O and small molecules on Ru, Rh and Ir, derived from measurements, the mean absolute error was 0.33 eV (29% of the mean size) in rev-vdW-DF2, 0.49 (43%) in r²SCAN+rVV10, 0.33 (29%) in optB88-vdW and 0.29 (25%) in RPBE. In rev-vdW-DF2, all of them were too strong. RPBE's error is mostly that of NH₃ and two alkanes, which it binds too weakly or not at all. In rev-vdW-DF2, 7 differences between them of over 0.2 eV (0.61 on average) were 25% off, and 100% had the right sign. So rev-vdW-DF2 missed our pass mark (0.2 eV and 25%, with differences under 50% off and 85% right in sign). Trends between faces are barely tested. No measured case had a halogen, a precursor or a large ligand, or was on Mo or a compound.", "That check is of clean faces. Among spectators only two values were checked, water's binding among O on Ru and CO's barrier to burning among O on Rh (with 0.44 of a layer, against the measured 0.5), and the mean absolute error was 0.18 eV (20% of the mean size) in rev-vdW-DF2, 0.33 (37%) in r²SCAN+rVV10, 0.18 (21%) in optB88-vdW and 0.27 (30%) in RPBE. These are too few for a pass.", "A lower arrangement may exist. A fragment that is no step's reactant has seldom had such a start.", "Of 161 random states and tops on covered faces, a search twice as long from another seed found one lower by over 0.1 eV for 29 (18%), by 1.12 eV at most, and only a higher one for 25. It found one for 1 of the 2 that had none.", "In 14 random cases with no spin in the narrower cells, VASP's r²SCAN+rVV10 gave the saddles' heights over their two ends within 0.008 eV of this program's on average (1.0% of their mean size), and 0.04 eV at worst."], "search": "The learned potential PET-MAD relaxed 72 starts, and then 32 changes to the lowest. Some were set aside, as it broke up (18 starts); it bonded to a spectator (1 start). Another learned potential relaxed the lowest again. DFT relaxed 5 of the proposed structures.", "reaction": "HI(g) → HI*", "its_energy_eV": {"covered": {"rev-vdW-DF2": -0.43, "r²SCAN+rVV10": -0.49, "optB88-vdW": -0.5, "RPBE": 0.58, "range": "1.08 eV, 216% of their mean size (0.07 eV without RPBE)", "signs": "differ, but only by RPBE's"}, "clean": {"rev-vdW-DF2": -0.91, "r²SCAN+rVV10": -1.01, "optB88-vdW": -0.89, "RPBE": -0.32}}, "rise_from_the_clean_face_eV": {"rev-vdW-DF2": 0.49, "r²SCAN+rVV10": 0.52, "optB88-vdW": 0.39, "RPBE": 0.89, "range": "0.50 eV, 87% of their mean size (0.13 eV without RPBE)", "signs": "agree"}, "in_rev-vdW-DF2": {"bonded": "I to 1 Mo", "bonded_on_the_clean_face": "I to 2 Mo", "bonds_to_the_slab_Å": {"I1–Mo(s)": [2.77]}, "own_bonds_Å": {"I1–H2": 1.77}, "bader_charge_e": -0.22, "bader_charges_e": {"I1": -0.06, "H2": -0.17}, "work_function_eV": {"the_layer_alone": 3.07, "with_it": 3.23}, "wavenumbers_cm-1": "41 56 98 173 447 1299", "to_the_nearest_spectators_Å": ["I1–H(l) 2.91", "I1–H(l) 3.03", "I1–H(l) 3.31"], "structure_Å": "I1 0.00 0.00 2.49; H2 -0.78 1.19 3.55; Mo(s) -0.23 0.32 -0.26; H(l) 2.66 -1.12 2.89; H(l) -2.93 -0.56 3.01; H(l) -0.93 -3.17 2.60"}, "doubts": ["Some of these results are doubtful; see the notes after them."], "notes_on_the_results": {"doubts": ["In rev-vdW-DF2 1 of 5 starts of HI* on the clean face didn't stay as they were. The lowest of those became H* + I*, 2.49 eV below the given state, which may be short-lived."]}, "run_times": ["a search for a fragment's layers with the learned potential PET-MAD (136 atoms): 2,316 s on 16 vCPUs (AMD EPYC).", "anneals by molecular dynamics, and relaxations with a learned potential, and not DFT (109 atoms): 113 s on one shared H100.", "relaxations with a learned potential, and not DFT, 2 runs (109 to 111 atoms): 2 s each on one shared H100.", "rev-vdW-DF2 relaxation of a slab in our DFT code, 10 runs (109 to 111 atoms): 74 to 728 s each on 16 vCPUs (AMD EPYC, Intel Xeon).", "rev-vdW-DF2 single point on a slab in our DFT code, with a search for lower electronic states, 4 runs (109 to 111 atoms): 34 to 453 s each on 16 vCPUs (AMD EPYC).", "a search for a fragment's poses with the learned potential PET-MAD (66 atoms): 102 s on 16 vCPUs (AMD EPYC).", "a search for a fragment's poses among spectators with the learned potential PET-MAD (111 atoms): 564 s on 16 vCPUs (AMD EPYC).", "r²SCAN+rVV10 single point on a slab in our DFT code, with a search for lower electronic states, 2 runs (109 to 111 atoms): 282 to 346 s each on 16 vCPUs (AMD EPYC, Intel Xeon).", "optB88-vdW single point on a slab in our DFT code, with a search for lower electronic states, 2 runs (109 to 111 atoms): 78 to 81 s each on 16 vCPUs (AMD EPYC).", "RPBE single point on a slab in our DFT code, with a search for lower electronic states, 2 runs (109 to 111 atoms): 43 to 77 s each on 16 vCPUs (AMD EPYC).", "rev-vdW-DF2 force constants of an adsorbate by finite differences in our DFT code (111 atoms): 217 s on 16 vCPUs (AMD EPYC)."]}